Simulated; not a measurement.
{"formula": "Mg14ZnVO16", "space_group": "Pmmm", "property": "band gap", "method": {"name": "HSE06, without phonons or spin–orbit coupling", "program": "dft", "known_error": "In our tests on seven magnetic oxides of Ti or V, HSE06's gap was 0.9 to 2.2 eV wider than the measured one."}, "notes": ["Excitations within a partly filled d shell can absorb light far below this gap.", "The remaining notes are on the crystal's structure and ground state.", "r²SCAN+U can choose the wrong magnetic order, or give one to a crystal that really has none."], "values": {"band_gap_eV": 2.89, "gap_type": null, "least_direct_gap_eV": null, "sizes_of_the_largest_moments_within_atomic_spheres_μB": {"V": 2.19}}, "structure": {"cell": {"a": 4.219, "b": 8.438, "c": 8.438}, "sites": [["Mg", "1a", 0, 0, 0], ["Mg", "1c", 0, 0, 0.5], ["Mg", "2o", 0.5, 0.25, 0], ["Mg", "2p", 0.5, 0.2492, 0.5], ["Mg", "2s", 0.5, 0, 0.2499], ["Mg", "2t", 0.5, 0.5, 0.2489], ["Mg", "4u", 0, 0.2496, 0.2494], ["Zn", "1e", 0, 0.5, 0], ["V", "1g", 0, 0.5, 0.5], ["O", "1b", 0.5, 0, 0], ["O", "1d", 0.5, 0, 0.5], ["O", "1f", 0.5, 0.5, 0], ["O", "1h", 0.5, 0.5, 0.5], ["O", "2m", 0, 0.2461, 0], ["O", "2n", 0, 0.2451, 0.5], ["O", "2q", 0, 0, 0.2498], ["O", "2r", 0, 0.5, 0.2473], ["O", "4v", 0.5, 0.2507, 0.25]], "relaxed_in": "r²SCAN+U (U = 1 eV on V)", "starting_structure": "a calculated one from the Materials Project"}, "ground_state": {"method": "r²SCAN+U", "program": "dft", "energy_above_hull_meV_per_atom": 26, "band_gap_eV": 2.15, "magnetic_order": "antiferromagnetic"}, "notes_on_the_results": {"notes": ["Whether the gap is direct is left open, since the calculated cell, of 64 atoms, is nearly 32 copies of a smaller one, whose bands it folds together."]}, "run_times": {"this_property": ["HSE06 single point with band energies (64 atoms, 6 k-points, bands at 4 k-points, spin-polarised): 61 s on 32 vCPUs (AMD EPYC)."]}}